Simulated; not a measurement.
{"formula": "SnO(SO4)", "space_group": "C2/c", "property": "surface energy and band edges", "of": {"face": "(1 0 0)", "termination": "O, with O at 0.51 Å and SnOS at 1.07 Å beneath it as cut"}, "method": {"name": "r²SCAN on a slab, with HSE06 for the band edges that are marked so", "program": "dft", "known_error": "In our tests on ten faces, ionisation energies were on average 0.4 eV off in HSE06 and 0.8 in r²SCAN, and up to 1.1 and 1.7 too low (MgO), and seven faces' affinities 0.3 and 0.4 eV off on average, and up to 0.9 and 1.2; the surface energy is untested."}, "notes": ["The band edges are the crystal's own, and leave out the face's states in the gap.", "The cut breaks 6.8 Sn–O (2.16 Å) bonds per nm², for the two new faces together.", "The slab is bare and stoichiometric. A learned potential (PET-OMat) chose its cut and starting positions, from which r²SCAN relaxed it, with its middle held. A reconstruction may have been missed.", "The values leave out spin–orbit coupling.", "The remaining notes are on the crystal's structure and ground state.", "The gap in r²SCAN is typically 20 to 30% too narrow, by our tests."], "values": {"surface_energy_J_per_m2": 0.52, "ionisation_energy_eV": 8.75, "electron_affinity_eV": 5.01, "ionisation_energy_hse06_eV": 9.69, "electron_affinity_hse06_eV": 4.75, "gap_at_face_eV": 3.11, "filled_surface_states_above_valence_top_eV": 0.14, "empty_surface_states_below_conduction_bottom_eV": 0.5, "tensile_surface_stress_averaged_over_directions_N_per_m": 0.9, "outer_atoms_move_out_from_slab_middle_A": {"O": 0.11}}, "structure": {"cell": {"a": 6.978, "b": 8.288, "c": 7.085, "beta": 115.76}, "sites": [["Sn", "4a", 0, 0, 0], ["S", "4e", 0, 0.3361, 0.25], ["O", "4e", 0, 0.9103, 0.25], ["O", "8f", 0.0891, 0.2345, 0.1355], ["O", "8f", 0.1696, 0.4394, 0.4004]], "relaxed_in": "r²SCAN", "starting_structure": "a calculated one from the Alexandria database", "slab": {"atoms": 84, "thickness_A": 18.9, "surface_cell": {"a": 7.09, "b": 8.29, "gamma": 90.0}}}, "ground_state": {"method": "r²SCAN", "program": "dft", "energy_above_hull_meV_per_atom": 24, "magnetic_order": "none"}, "run_times": {"this_property": ["The learned potential PET-OMat, first guess at the structure, which DFT may not use (14 atoms): 12 s on 4 vCPUs (Intel Xeon).", "The learned potential PET-OMat, screening and relaxations of candidate slabs, 3 runs (at most 128 atoms): from 1.8 min (1 face) to 8.6 min (13 faces) on 16 vCPUs (AMD EPYC), summing to 14 min.", "r²SCAN relaxation in a fixed cell, 6 runs (cell with vacuum): from 13 s (42 atoms, 9 k-points, 7 steps) to 41 s (56 atoms, 9 k-points, 8 steps) on 16 vCPUs, summing to 2.7 min.", "r²SCAN single point, 7 runs (cell with vacuum): from 9 s (42 atoms, 6 k-points) to 30 s (56 atoms, 12 k-points) on 16 vCPUs (Intel Xeon), summing to 2.0 min.", "r²SCAN single point, 5 runs: from 7 s (14 atoms, 60 k-points) to 44 s (56 atoms, 4 k-points, cell with vacuum) on 4 vCPUs (Intel Xeon), summing to 1.8 min.", "r²SCAN single point with band energies, 3 runs (cell with vacuum): from 40 s (56 atoms, 12 k-points, bands at 29 k-points) to 63 s (70 atoms, 9 k-points, bands at 20 k-points) on 16 vCPUs (Intel Xeon), summing to 2.5 min.", "r²SCAN single point with band energies, 2 runs (14 atoms, bands at 1 k-point): 5 s (30 k-points) and 6 s (45 k-points) on 4 vCPUs (Intel Xeon).", "HSE06 single point with band energies (14 atoms, 30 k-points, bands at 1 k-point): 8 s on 16 vCPUs (Intel Xeon).", "HSE06 single point, 3 runs (cell with vacuum): from 35 s (42 atoms, 4 k-points) to 66 s (56 atoms, 4 k-points) on 16 vCPUs (Intel Xeon), summing to 2.6 min.", "Together these used 6.4 vCPU-hours.", "These runs were for 3 cuts of its faces together."]}}